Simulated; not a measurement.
{"formula": "Sr2PtTeO6", "space_group": "C2/m", "property": "elastic stiffness", "method": {"name": "r²SCAN, from the stresses under strains of about 1% with the atoms relaxed, at 0 K", "program": "dft", "known_error": "In our tests of r²SCAN on semiconductors and insulators without moments, the bulk modulus was typically 6% from the measured one (167 crystals), and the shear modulus 4%, mostly too high (57)."}, "notes": ["The constants are the independent ones, in Voigt's notation, with x along a and y in the plane of a and b.", "The first three moduli are a polycrystal's, as Hill's means of Reuss's and Voigt's bounds, and they give the sound speeds and the Debye temperature. The hydrostatic bulk modulus is a single crystal's, in the limit of zero pressure. The minimum conductivity is Cahill's estimate of what vibrations alone would carry in the same solid fully disordered, at high temperature, and isn't the crystal's.", "An elastically stable crystal can still have unstable vibrations.", "The values leave out spin–orbit coupling.", "The remaining notes are on the crystal's structure and ground state.", "In our tests on compounds of Rh, Ir, Pd, Pt or Au with oxygen or a halogen, the gap in r²SCAN was typically 30 to 50% narrower than HSE06's, which may itself be too wide."], "caution": "Some of these results are doubtful; see the notes after them.", "structure": {"cell": {"a": 10.858, "b": 5.39, "c": 5.002, "beta": 108.31}, "sites": [["Sr", "4i", 0.2299, 0, 0.7189], ["Pt", "2a", 0, 0, 0], ["Te", "2d", 0, 0.5, 0.5], ["O", "4i", 0.3308, 0, 0.2327], ["O", "8j", 0.0743, 0.2481, 0.3112]], "relaxed_in": "r²SCAN", "starting_structure": "a calculated one from the Alexandria database"}, "values": {"bulk_modulus_GPa": 128, "shear_modulus_GPa": 48.0, "young_modulus_GPa": 128, "poisson_ratio": 0.33, "elastically_stable": true, "elastic_constants_GPa": {"C11": 176, "C12": 65.9, "C13": 64.7, "C22": 234, "C23": 138, "C33": 263, "C44": 89.2, "C55": 33.3, "C66": 23.3, "C15": 1.5, "C25": 8.8, "C35": 37.2, "C46": 3.3}, "density_g_per_cm3": 7.1, "hydrostatic_bulk_modulus_GPa": 121, "bulk_modulus_bounds_GPa": [121, 135], "shear_modulus_bounds_GPa": [39.8, 56.1], "universal_anisotropy_index": 2.2, "bulk_over_shear_modulus": 2.66, "young_moduli_along_x_y_z_GPa": [153, 152, 146], "linear_compressibilities_along_x_y_z_per_TPa": [4.17, 1.91, 2.22], "longitudinal_sound_speed_km_per_s": 5.19, "transverse_sound_speed_km_per_s": 2.6, "mean_sound_speed_km_per_s": 2.92, "debye_temperature_K": 361, "minimum_lattice_thermal_conductivity_W_per_m_K": 1.0}, "ground_state": {"method": "r²SCAN", "program": "dft", "energy_above_hull_meV_per_atom": 21, "magnetic_order": "none"}, "notes_on_the_results": {"notes": ["The crystal is so anisotropic that its polycrystal's shear modulus, and what follows from that, is only a rough guide."]}, "run_times": {"this_property": ["r²SCAN relaxation in a fixed cell for the elastic constants, 9 runs (10 atoms, 135 k-points): from 7 s (1 step) to 16 s (5 steps) on 16 vCPUs (AMD EPYC), summing to 1.8 min."]}}